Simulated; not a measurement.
{"series": "Ions by the loss of vinyl from SnMeₙ(vinyl), in the gas", "what_changes": "the number of Me ligands, n", "about": "These values are gathered from the members' own records, and the series may have further members that aren't given here. A pair of members is compared in the methods that have both. The methods disagree on it if two put it in opposite orders, each by more than any stated margin, and it's otherwise too close to tell if one is within that margin. Signs are counted likewise. A percentage is null where the mean size is within the margin. Agreement between methods doesn't show that they're right.", "quantities": [{"quantity": "the threshold at 0 K of dissociative attachment, with the electron on what is lost, in eV", "methods_and_checks": ["A threshold is the least energy that an electron has to bring for the parts at rest, with no barrier or resonance calculated, and a negative one means that the step gives out energy. Single points in PySCF, in a triple-zeta basis with diffuse functions (quadruple zeta for CCSD(T)), on ωB97X-D3(BJ) structures, with a shared spin–orbit shift and, unless the value is vertical, zero-point energy. A member may never have been made. Each ion has the lowest form that any start reached. Other isomers weren't searched for, and may lie lower. Thresholds of attachment aren't checked against measurements."], "members": [{"member": "e⁻ + Sn(vinyl) → Sn + C2H3⁻", "note": "One determinant may give only part of the spin–orbit lowering of the free Sn, so thresholds that produce it may be too high.", "ωB97M-V": 1.95, "PBE0-D3(BJ)": 2.09, "r²SCAN-D4": 2.04, "B2GP-PLYP-D3(BJ)": 2.09, "CCSD(T)": 1.96}, {"member": "e⁻ + SnMe(vinyl) → SnMe + C2H3⁻", "ωB97M-V": 2.08, "PBE0-D3(BJ)": 2.19, "r²SCAN-D4": 2.11, "B2GP-PLYP-D3(BJ)": 2.22, "CCSD(T)": 2.13}, {"member": "e⁻ + SnMe2(vinyl) → SnMe2 + C2H3⁻", "ωB97M-V": 1.31, "PBE0-D3(BJ)": 1.51, "r²SCAN-D4": 1.5, "B2GP-PLYP-D3(BJ)": 1.4, "CCSD(T)": 1.35}, {"member": "e⁻ + SnMe3(vinyl) → SnMe3 + C2H3⁻", "ωB97M-V": 2.61, "PBE0-D3(BJ)": 2.68, "r²SCAN-D4": 2.55, "B2GP-PLYP-D3(BJ)": 2.72, "CCSD(T)": 2.7}], "agreement": {"margin": 0.05, "all methods": {"on_each_member's_sign": {"agree": 4, "disagree": 0}, "on_each_pair's_order": {"agree": 6, "disagree": 0}}, "PBE0-D3(BJ) against ωB97M-V": {"on_each_member's_sign": {"agree": 4, "disagree": 0}, "on_each_pair's_order": {"agree": 6, "disagree": 0}, "mean_difference": 0.13, "mean_absolute_difference_as_percent_of_the_mean_size": 6.5, "mean_absolute_difference_in_changes_between_members_as_percent_of_their_mean_size": 10.4}, "r²SCAN-D4 against ωB97M-V": {"on_each_member's_sign": {"agree": 4, "disagree": 0}, "on_each_pair's_order": {"agree": 6, "disagree": 0}, "mean_difference": 0.0625, "mean_absolute_difference_as_percent_of_the_mean_size": 4.7, "mean_absolute_difference_in_changes_between_members_as_percent_of_their_mean_size": 20.1}, "B2GP-PLYP-D3(BJ) against ωB97M-V": {"on_each_member's_sign": {"agree": 4, "disagree": 0}, "on_each_pair's_order": {"agree": 6, "disagree": 0}, "mean_difference": 0.12, "mean_absolute_difference_as_percent_of_the_mean_size": 6.0, "mean_absolute_difference_in_changes_between_members_as_percent_of_their_mean_size": 4.5}, "CCSD(T) against ωB97M-V": {"on_each_member's_sign": {"agree": 4, "disagree": 0}, "on_each_pair's_order": {"agree": 6, "disagree": 0}, "mean_difference": 0.0475, "mean_absolute_difference_as_percent_of_the_mean_size": 2.4, "mean_absolute_difference_in_changes_between_members_as_percent_of_their_mean_size": 6.2}}}, {"quantity": "the threshold at 0 K of dissociative ionisation, in eV", "methods_and_checks": ["A threshold is the least energy that an electron has to bring for the parts at rest, with no barrier or resonance calculated, and a negative one means that the step gives out energy. Single points in PySCF, in a triple-zeta basis with diffuse functions (quadruple zeta for CCSD(T)), on ωB97X-D3(BJ) structures, with a shared spin–orbit shift and, unless the value is vertical, zero-point energy. A member may never have been made. Each ion has the lowest form that any start reached. Other isomers weren't searched for, and may lie lower. The check that follows covers only the members that are marked as within it. On 16 measured thresholds of dissociative ionisation (of halomethanes, three hydrides and three carbonyls), ωB97M-V is off by a mean of 0.25 eV (2.1%), which passes the limit of 3% that was set beforehand, as do its trends."], "members": [{"member": "e⁻ + Sn(vinyl) → Sn⁺ + C2H3 + 2 e⁻", "ωB97M-V": 9.69, "PBE0-D3(BJ)": 9.76, "r²SCAN-D4": 9.76, "B2GP-PLYP-D3(BJ)": 9.75, "CCSD(T)": 9.76}, {"member": "e⁻ + SnMe(vinyl) → SnMe⁺ + C2H3 + 2 e⁻", "ωB97M-V": 9.5, "PBE0-D3(BJ)": 9.49, "r²SCAN-D4": 9.44, "B2GP-PLYP-D3(BJ)": 9.54, "CCSD(T)": 9.57}, {"member": "e⁻ + SnMe2(vinyl) → SnMe2⁺ + C2H3 + 2 e⁻", "ωB97M-V": 9.67, "PBE0-D3(BJ)": 9.6, "r²SCAN-D4": 9.52, "B2GP-PLYP-D3(BJ)": 9.66, "CCSD(T)": 9.78}, {"member": "e⁻ + SnMe3(vinyl) → SnMe3⁺ + C2H3 + 2 e⁻", "ωB97M-V": 9.62, "PBE0-D3(BJ)": 9.49, "r²SCAN-D4": 9.41, "B2GP-PLYP-D3(BJ)": 9.61, "CCSD(T)": 9.73}], "agreement": {"margin": 0.05, "all methods": {"on_each_member's_sign": {"agree": 4, "disagree": 0}, "on_each_pair's_order": {"agree": 2, "disagree": 0, "too_close_to_tell": 4}}, "PBE0-D3(BJ) against ωB97M-V": {"on_each_member's_sign": {"agree": 4, "disagree": 0}, "on_each_pair's_order": {"agree": 3, "disagree": 0, "too_close_to_tell": 3}, "mean_difference": -0.035, "mean_absolute_difference_as_percent_of_the_mean_size": 0.7, "mean_absolute_difference_in_changes_between_members_as_percent_of_their_mean_size": 106.5}, "r²SCAN-D4 against ωB97M-V": {"on_each_member's_sign": {"agree": 4, "disagree": 0}, "on_each_pair's_order": {"agree": 3, "disagree": 0, "too_close_to_tell": 3}, "mean_difference": -0.0875, "mean_absolute_difference_as_percent_of_the_mean_size": 1.3, "mean_absolute_difference_in_changes_between_members_as_percent_of_their_mean_size": 150.0}, "B2GP-PLYP-D3(BJ) against ωB97M-V": {"on_each_member's_sign": {"agree": 4, "disagree": 0}, "on_each_pair's_order": {"agree": 4, "disagree": 0, "too_close_to_tell": 2}, "mean_difference": 0.02, "mean_absolute_difference_as_percent_of_the_mean_size": 0.3, "mean_absolute_difference_in_changes_between_members_as_percent_of_their_mean_size": 41.9}, "CCSD(T) against ωB97M-V": {"on_each_member's_sign": {"agree": 4, "disagree": 0}, "on_each_pair's_order": {"agree": 3, "disagree": 0, "too_close_to_tell": 3}, "mean_difference": 0.09, "mean_absolute_difference_as_percent_of_the_mean_size": 0.9, "mean_absolute_difference_in_changes_between_members_as_percent_of_their_mean_size": 25.8}}}, {"quantity": "the threshold at 0 K of dissociative attachment, with the electron on what remains, in eV", "methods_and_checks": ["A threshold is the least energy that an electron has to bring for the parts at rest, with no barrier or resonance calculated, and a negative one means that the step gives out energy. Single points in PySCF, in a triple-zeta basis with diffuse functions (quadruple zeta for CCSD(T)), on ωB97X-D3(BJ) structures, with a shared spin–orbit shift and, unless the value is vertical, zero-point energy. A member may never have been made. Each ion has the lowest form that any start reached. Other isomers weren't searched for, and may lie lower. Thresholds of attachment aren't checked against measurements."], "members": [{"member": "e⁻ + Sn(vinyl) → Sn⁻ + C2H3", "ωB97M-V": 1.54, "PBE0-D3(BJ)": 1.36, "r²SCAN-D4": 1.14, "B2GP-PLYP-D3(BJ)": 1.57, "CCSD(T)": 1.39}, {"member": "e⁻ + SnMe(vinyl) → SnMe⁻ + C2H3", "ωB97M-V": 1.96, "PBE0-D3(BJ)": 1.77, "r²SCAN-D4": 1.53, "B2GP-PLYP-D3(BJ)": 1.98, "CCSD(T)": 1.87}, {"member": "e⁻ + SnMe2(vinyl) → SnMe2⁻ + C2H3", "ωB97M-V": 1.3, "PBE0-D3(BJ)": 1.25, "r²SCAN-D4": 1.08, "B2GP-PLYP-D3(BJ)": 1.29, "CCSD(T)": 1.25}, {"member": "e⁻ + SnMe3(vinyl) → SnMe3⁻ + C2H3", "ωB97M-V": 1.75, "PBE0-D3(BJ)": 1.72, "r²SCAN-D4": 1.49, "B2GP-PLYP-D3(BJ)": 1.76, "CCSD(T)": 1.74}], "agreement": {"margin": 0.05, "all methods": {"on_each_member's_sign": {"agree": 4, "disagree": 0}, "on_each_pair's_order": {"agree": 5, "disagree": 0, "too_close_to_tell": 1}}, "PBE0-D3(BJ) against ωB97M-V": {"on_each_member's_sign": {"agree": 4, "disagree": 0}, "on_each_pair's_order": {"agree": 5, "disagree": 0, "too_close_to_tell": 1}, "mean_difference": -0.112, "mean_absolute_difference_as_percent_of_the_mean_size": 6.9, "mean_absolute_difference_in_changes_between_members_as_percent_of_their_mean_size": 27.9}, "r²SCAN-D4 against ωB97M-V": {"on_each_member's_sign": {"agree": 4, "disagree": 0}, "on_each_pair's_order": {"agree": 5, "disagree": 0, "too_close_to_tell": 1}, "mean_difference": -0.328, "mean_absolute_difference_as_percent_of_the_mean_size": 20.0, "mean_absolute_difference_in_changes_between_members_as_percent_of_their_mean_size": 35.2}, "B2GP-PLYP-D3(BJ) against ωB97M-V": {"on_each_member's_sign": {"agree": 4, "disagree": 0}, "on_each_pair's_order": {"agree": 6, "disagree": 0}, "mean_difference": 0.0125, "mean_absolute_difference_as_percent_of_the_mean_size": 1.1, "mean_absolute_difference_in_changes_between_members_as_percent_of_their_mean_size": 5.9}, "CCSD(T) against ωB97M-V": {"on_each_member's_sign": {"agree": 4, "disagree": 0}, "on_each_pair's_order": {"agree": 6, "disagree": 0}, "mean_difference": -0.075, "mean_absolute_difference_as_percent_of_the_mean_size": 4.6, "mean_absolute_difference_in_changes_between_members_as_percent_of_their_mean_size": 21.0}}}]}